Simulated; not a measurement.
{"formula": "Pt2As", "space_group": "C2/m", "property": "plasma frequency and Fermi velocity", "method": {"name": "r²SCAN", "program": "The DFT code and BoltzTraP2 26.3.1", "known_error": "In our tests on 28 metals, its plasma frequencies missed the measured ones by 13% in the median and were mostly too high, most of all in the magnets Fe and FeSn, at 1.7 and 2.6 times the measured."}, "notes": ["BoltzTraP2 interpolated the bands from 1598 irreducible k-points. The sums over the Fermi surface are at 300 K, without spin–orbit coupling. The plasma frequency is Drude's, unscreened. All electrons are taken to have one mean free path λ, which isn't calculated. Correlations that make electrons heavier are left out."], "values": {"plasma_frequency_eV": 5.15, "rms_fermi_velocity_1e5_m_per_s": 6.08, "resistivity_times_mean_free_path_1e-16_ohm_m2": 12.5, "lowest_plasma_frequency_eV": 4.13, "highest_plasma_frequency_eV": 5.92, "resistivity_times_mean_free_path_along_best_axis_1e-16_ohm_m2": 9.78, "resistivity_times_mean_free_path_along_worst_axis_1e-16_ohm_m2": 16.5}, "structure": {"cell": {"a": 10.388, "b": 3.64, "c": 5.54, "beta": 108.85}, "sites": [["Pt", "4i", 0.0557, 0, 0.2742], ["Pt", "4i", 0.3639, 0, 0.3014], ["As", "4i", 0.3156, 0, 0.838]], "relaxed_in": "r²SCAN", "starting_structure": "a calculated one from the Alexandria database"}, "ground_state": {"method": "r²SCAN", "program": "dft", "energy_above_hull_meV_per_atom": 86, "magnetic_order": "none"}, "notes_on_the_results": {"notes": ["The plasma frequency is 5.92 eV at 8° from a, 5.23 along b and 4.13 at 8° from the normal to the ab plane, with a root mean square of 5.15. On their own k-mesh, these sums have 0.45 states per eV and atom at the Fermi level.", "The resistivity times λ is 9.78 × 10⁻¹⁶ Ω m² at 8° from a, 13.0 along b and 16.5 at 8° from the normal to the ab plane, with a harmonic mean of 12.5.", "The remaining notes are on the crystal's structure and ground state.", "Another structure of this formula, one from Alexandria in space group P6_3/mmc, lies 58 meV per atom below the crystal."]}, "run_times": {"this_property": ["r²SCAN single point with band energies, 5 runs (6 atoms, 525 k-points): from 10 s (bands at 221 k-points) to 25 s (bands at 1,598 k-points) on 16 vCPUs (Intel Xeon), summing to 72 s.", "BoltzTraP2, band interpolation and Boltzmann transport, 3 runs (6 atoms, 5 bands): from 7 s (221 irreducible k-points) to 20 s (1,598 irreducible k-points) on 4 vCPUs (AMD EPYC), summing to 35 s.", "Together these used 22 vCPU-minutes."]}}